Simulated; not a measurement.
{"formula": "Bi2O3", "space_group": "P2_1/c", "property": "refractive index and optical absorption", "method": {"name": "r²SCAN by independent particles, moved to HSE06's gap, without excitons, local fields, phonons or spin–orbit coupling", "program": "dft", "known_error": "In our tests on 54 crystals with direct gaps over 1.2 eV, it missed the refractive index measured below the gap by 3% on average, while Abbe numbers were about a quarter too high, and absorption near the edge was often only half the measured."}, "notes": ["If p, d or f levels of Bi form a band edge, spin–orbit coupling mixes them, which can brighten a weak or forbidden transition, though not one that parity forbids, and can shrink the spread between polarisations.", "The onsets share the error of HSE06's gap. In our tests on 56 compounds of Tl, Pb or Bi, HSE06 without spin–orbit coupling missed the measured gap by 0.5 eV on average, and was usually too wide.", "Coordinates of k are in the reciprocal axes of the conventional cell.", "The remaining notes are on the crystal's structure and ground state.", "With spin–orbit coupling a gap in r²SCAN is usually too narrow, so it needn't be nearer the real one than the gap without."], "caution": "Some of these results are doubtful; see the notes after them.", "values": {"refractive_index_at_long_wavelengths": 2.39, "electronic_permittivity": 5.71, "refractive_index_at_589_nm": 2.51, "refractive_index_at_589_nm_by_polarisation": {"along b": 2.45, "along c": 2.5, "perpendicular to the bc plane": 2.57}, "birefringence_at_long_wavelengths": 0.11, "birefringence_at_589_nm": 0.124, "abbe_number": 16, "onset_of_direct_absorption_at_1_per_μm_eV": 3.62, "onset_above_band_gap_eV": 0.26, "onset_of_direct_absorption_at_10_per_μm_eV": 3.85, "direct_absorption_at_589_nm_per_μm": 0, "efficiency_of_an_ideal_solar_cell_0.5_μm_thick_by_direct_absorption_percent": 0.8}, "measured": ["The measured optical gap is 2.79 eV, at an unstated temperature, by diffuse reflectance, on a powder of microrods, taken here to be of the form with space group P2_1/c (Ma et al., Materials, 2024).", "A measured optical gap includes the effect of vibrations, which usually narrow it, by as much as 1 eV in the widest gaps. The exciton's binding lowers it too, and only some calculations include that. It can lie above a calculated one where the gap is indirect or forbidden, or where it is read from a Tauc plot, which depends on the kind of transition that is assumed.", "Measured: refractive index 2.42 (α (bismite), at 589 nm).", "Measured: refractive index 2.45 (monoclinic, at 589 nm, only one index listed).", "Measured: refractive index 2.45 (at 589 nm).", "Measured: refractive index 2.48 (at 580 nm)."], "structure": {"cell": {"a": 5.87, "b": 8.222, "c": 7.514, "beta": 112.94}, "sites": [["Bi", "4e", 0.0239, 0.1821, 0.3623], ["Bi", "4e", 0.4589, 0.5419, 0.723], ["O", "4e", 0.232, 0.5288, 0.9911], ["O", "4e", 0.2652, 0.5478, 0.3731], ["O", "4e", 0.277, 0.1963, 0.2084]], "relaxed_in": "r²SCAN", "starting_structure": "a measured one from the Crystallography Open Database"}, "ground_state": {"method": "r²SCAN", "program": "dft", "energy_above_hull_meV_per_atom": 0, "magnetic_order": "none"}, "notes_on_the_results": {"notes": ["Every transition is moved up by 0.62 eV, which makes the least direct gap 3.59 eV, as in HSE06. The band gap in HSE06 is 3.37 eV, and without phonons nothing is absorbed between the two.", "The transition across r²SCAN's least direct gap, at a point near k = (0.26, 0, 0.28), is weak: its Kane energy 2|p|²/m is 0.39 eV, as a mean over polarisations. The first transition at that point whose mean Kane energy is 1 eV or more lies 0.67 eV higher.", "Some polarisation reaches 1 per μm at 3.61 eV, and at 3.81 eV all of them do, a spread of 0.20 eV.", "Up to 11 eV, the mean ε₂, smoothed, has a peak of 8.4 at 6.0 eV.", "Spin–orbit coupling, which is left out, narrows the least direct gap by 0.35 eV, and may move the onsets by as much. A solar cell's efficiency could be far from this one.", "The remaining notes are on the crystal's structure and ground state.", "Without spin–orbit coupling, a wide gap in r²SCAN of an oxide of Bi is typically within about 10% of the measured edge of absorption."]}, "run_times": {"this_property": ["HSE06 single point with band energies (20 atoms, 36 k-points, bands at 4 k-points): 4.2 min on 16 vCPUs (Intel Xeon).", "r²SCAN single point with independent-particle optics, 2 runs (20 atoms, 48 k-points): 36 s (1 k-point for the optics, 34 empty bands) and 14 min (68 empty bands) on 4 vCPUs (Intel Xeon).", "Together these used 2.1 vCPU-hours."]}}